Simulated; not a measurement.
{"formula": "BaLa3(BO3)4", "space_group": "R32", "property": "electric field gradients and quadrupole couplings", "method": {"name": "r²SCAN", "program": "dft", "known_error": "In our tests on 74 crystals, none a known magnet or with a U, 83 quadrupole couplings lay typically 10% from the measured ones, but small ones can be far off, and in four salts with nearly degenerate d orbitals Fe's Mössbauer splittings were mostly 1.6 to 3 times too large."}, "notes": ["The gradients are for atoms at rest. Vzz is the tensor's principal value of largest size. A coupling is the size of eQVzz/h, for the isotope's tabulated quadrupole moment Q (Stone, IAEA, INDC(NDS)-0833, 2021). A site's number counts its element's sites in the structure's order.", "The gradients are those of the magnetic state, whose order, uneven filling of the orbitals or slight distortion can give a site a gradient or an asymmetry that the structure's symmetry forbids. Where it makes a site's atoms differ, the largest is given. An NQR line leaves out the hyperfine field of that order, which would split it.", "The remaining notes are on the crystal's structure and ground state.", "Without a U, r²SCAN can turn an insulating oxide or halide with moments into a metal.", "r²SCAN can give a metal moments that are too large, or that the real one lacks, and can choose the wrong order."], "caution": "Some of these results are doubtful; see the notes after them.", "structure": {"cell": {"a": 10.576, "c": 9.335}, "sites": [["Ba", "3a", 0, 0, 0], ["La", "9d", 0.5307, 0, 0], ["B", "3b", 0, 0, 0.5], ["B", "9e", 0.4672, 0, 0.5], ["O", "9e", 0.5976, 0, 0.5], ["O", "9e", 0.8695, 0, 0.5], ["O", "18f", 0.0058, 0.2039, 0.8199]], "relaxed_in": "r²SCAN", "starting_structure": "a calculated one from the Alexandria database"}, "values": {"sites": {"Ba": {"Vzz_1e21_V_per_m2": -6.22, "asymmetry": 0.0, "isotope": "137Ba", "quadrupole_coupling_size_MHz": 35.5, "highest_NQR_line_MHz": 17.7}, "La": {"Vzz_1e21_V_per_m2": -9.75, "asymmetry": 0.17, "isotope": "139La", "quadrupole_coupling_size_MHz": 48.6, "highest_NQR_line_MHz": 10.4}, "B1": {"Vzz_1e21_V_per_m2": 2.69, "asymmetry": 0.0, "Vzz_axis": "along c", "isotope": "11B", "quadrupole_coupling_size_MHz": 2.64, "highest_NQR_line_MHz": 1.32}, "B2": {"Vzz_1e21_V_per_m2": 2.66, "asymmetry": 0.08, "Vzz_axis": "at 90° to its shortest bond (to O)", "isotope": "11B", "quadrupole_coupling_size_MHz": 2.61, "highest_NQR_line_MHz": 1.31}, "O1": {"Vzz_1e21_V_per_m2": 3.5, "asymmetry": 0.64, "isotope": "17O", "quadrupole_coupling_size_MHz": 2.17, "highest_NQR_line_MHz": 0.608}, "O2": {"Vzz_1e21_V_per_m2": -5.14, "asymmetry": 0.86, "isotope": "17O", "quadrupole_coupling_size_MHz": 3.18, "highest_NQR_line_MHz": 0.862}, "O3": {"Vzz_1e21_V_per_m2": 3.36, "asymmetry": 0.33, "isotope": "17O", "quadrupole_coupling_size_MHz": 2.08, "highest_NQR_line_MHz": 0.611}}}, "ground_state": {"method": "r²SCAN", "program": "dft", "energy_above_hull_meV_per_atom": 106, "magnetic_order": "ferromagnetic", "kind_of_order_is_decided_in_this_method": false}, "notes_on_the_results": {"notes": ["By Löwdin's projections, B1's p orbital along the axis of Vzz holds 0.53 electrons, and the two across it 0.64 each on average; B2's p orbital along the axis of Vzz holds 0.54 electrons, and the two across it 0.64 each on average. These counts move charge from anions to cations, so they compare only between sites with like neighbours, and to about 0.03 electron. In our tests an imbalance of under 0.2 electron followed the gradient poorly.", "At Ba, La, O1, O2 and O3, a coarser mesh of k-points may change the gradient by up to a quarter, or by 0.04 × 10²¹ V/m² where it is small.", "Where the asymmetry is near 1, Vzz's sign and axis say little.", "The remaining notes are on the crystal's structure and ground state.", "The magnetic order is undecided, since a rougher run with opposed spins, which are slight within the atomic spheres, ended near or below parallel spins and wasn't followed up.", "The ground state's Fermi level lies about 0.2 eV below a gap of about 4.7 eV, with 1 hole between them for every 20 atoms. A functional without exact exchange, or a high symmetry, can spread out a carrier that the real crystal traps."]}, "run_times": {"this_property": ["r²SCAN single point with electric field gradients, 2 runs (20 atoms, spin-polarised): 52 s (325 k-points) and 1.7 min (800 k-points) on 16 vCPUs (AMD EPYC).", "r²SCAN single point (20 atoms, 325 k-points, spin-polarised): 59 s on 16 vCPUs (AMD EPYC).", "Together these used 57 vCPU-minutes."]}}